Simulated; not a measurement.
{"formula": "CaYIr6B4", "space_group": "Pmmm", "property": "Bader charges", "method": {"name": "r²SCAN, with Bader's analysis of the density", "program": "our DFT code", "known_error": "In our tests on over 100 crystals, our DFT code's and VASP's mean charges of an element differed by 0.01 e in the median, and by about 0.3 e at most, in perchlorates, where our DFT code's match a calculation with all the electrons."}, "notes": ["A Bader charge is not an oxidation state: in a salt it's usually smaller, and in an alloy it also counts how the atoms share the space.", "Our own script averages the atoms' charges, and gives any maximum of the density on a bond between two like atoms of a non-metal or metalloid to those atoms.", "Electrons between the atoms, as in an electride, count as an atom's unless the density has a maximum there.", "The values leave out spin–orbit coupling."], "caution": "The crystal's structure or ground state is in some doubt; see the notes after the results.", "structure": {"cell": {"a": 2.937, "b": 5.6, "c": 9.693}, "sites": [["Ca", "1a", 0, 0, 0], ["Y", "1g", 0, 0.5, 0.5], ["Ir", "1d", 0.5, 0, 0.5], ["Ir", "1f", 0.5, 0.5, 0], ["Ir", "4v", 0.5, 0.2527, 0.2532], ["B", "2q", 0, 0, 0.3316], ["B", "2r", 0, 0.5, 0.1653]], "relaxed_in": "r²SCAN", "starting_structure": "a calculated one, made by putting other elements into a structure from the Materials Project or the Crystallography Open Database and relaxing it with the learned potential PET-OMat"}, "values": {"mean_charges_e": {"Ca": 1.39, "Y": 1.7, "Ir": -0.57, "B": 0.08}, "mean_basin_volumes_Å3": {"Ca": 12.1, "Y": 13.7, "Ir": 17.8, "B": 6.7}}, "ground_state": {"method": "r²SCAN", "program": "our DFT code", "energy_above_hull_meV_per_atom": 19, "magnetic_order": "ferromagnetic", "kind_of_order_is_decided_in_this_method": false}, "notes_on_the_results": {"notes": ["The remaining notes are on the crystal's structure and ground state.", "The magnetic order is undecided, since no order with opposed spins was tried. DFT often gives a metal weak moments that the real one lacks, so this one's may not be real."]}, "run_times": {"this_property": ["Our DFT code, r²SCAN single point with Bader charges (12 atoms, 560 k-points, spin-polarised): 37 s on 16 vCPUs (AMD EPYC)."]}}